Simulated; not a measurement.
{"title": "HF breaking the last Ge–Si back bond of (*Si)GeHCl₂, with H₂O as the proton's relay, on Si(111), with one H on each top Si atom", "sort": "cleavage of the last back bond", "process": "chemical etching, by neutral molecules or atoms in a vacuum, with no ions, light or solvent", "equation": "(*Si)GeHCl₂ + HF(g) + H₂O(g) → *SiH + GeHCl₂F(g) + H₂O(g)", "notation": "A star marks an atom that is bound to the rest of the solid, a dot a dangling bond, and (g) one molecule or atom in the gas.", "surface": "Si(111), with one H on each top Si atom. In place of one H, a further Ge atom with H, Cl and Cl was bound to the surface.", "molecules": ["HF, hydrogen fluoride", "H₂O, water"], "series": [{"series": "A molecule breaks one of a surface atom's bonds (the etchant: HF; the surface: Si(111), with one H on each top Si atom; the site: 1; the bond: to *Si (a back bond); the atom's end groups: HCl₂; the atom's bonds to the solid: 1; the added atom: Ge)", "what_changes": "the proton's relay", "here": "H₂O"}, {"series": "A molecule breaks one of a surface atom's bonds (the etchant: HF; the proton's relay: H₂O; the surface: Si(111), with one H on each top Si atom; the site: 1; the bond: to *Si (a back bond); the atom's bonds to the solid: 1; the added atom: Ge)", "what_changes": "the atom's end groups", "here": "HCl₂"}], "method": {"slab": "The slab was cut from the bulk crystal, with 3 bilayers and an H-capped back. The lowest bilayer and its H are held. For this record DFT relaxed all but the 27 held atoms of the slab's 75 (GeSi₅₄H₁₈Cl₂), in a periodic cell of 11.53 by 11.53 Å at 120° (1.15 nm²) that is 27.5 Å high. The cell's sides and the held atoms' places were set beforehand, with our DFT code, another plane-wave PAW code.", "dft": "Plane-wave PAW DFT in VASP 6.6.1, with a cutoff of 500 eV, a 2×2 mesh of k-points shifted from Γ by 0.5 and 0.5 of a step, Gaussian smearing of 0.01 eV and a dipole correction. Each gas is one molecule in a box, at the same cutoff. The PAW datasets are VASP's Cl_h, F_GW_new, Ge_d, H_GW, O_GW_new and Si, whose projectors are applied in real space on slabs. Structures were converged on r²SCAN+rVV10's own forces, to 0.03 eV/Å unless a doubt says otherwise, by our optimiser, in which a learned potential only chooses the next point. Each energy is then a single point from a fresh start, with its total moment held at a whole number. Where a closed shell on a slab had orbitals that polarise easily, or a narrow gap, a start with opposed moments was tried too, and a triplet if that won, if the gap was narrow or, in r²SCAN+rVV10, if one atom had filled and empty levels close together. A molecule with a small gap was tried at other total moments. Other methods began from r²SCAN+rVV10's moments, and on a slab kept an open shell's total. The lowest state is given, and that search can miss a lower one. The values in HSE06-D3(BJ), rev-vdW-DF2 and RPBE are such single points on r²SCAN+rVV10's structures, and not those methods' own minima or saddles. RPBE has no dispersion term, so can put a state that dispersion binds, as it does a large adsorbed molecule, far too high. Short launches in RPBE start each run, seed its spins, and print the charges of r²SCAN+rVV10's orbitals, which they then hold still. Their energies and forces, of which VASP can warn, aren't used. HSE06's exact exchange is on VASP's coarser grid (PRECFOCK = Fast), which by an estimate puts about 1% of such cases off by 0.02 to 0.05 eV, or over 10% of a small value.", "search": "Paths were searched with the potential PET-MAD (PET-MAD-S 1.6, learned from r²SCAN without spin), with D3(BJ) added. From 1 choice of reacting atoms it relaxed 158 poses with the bonds half made, tried to climb from 8 of them to saddles, and drove the bonds from 16 other starts, and found 22 paths, repeats included. 6 of the lowest paths were then tried in DFT. The record gives one that runs downhill from the gas if there is one, and otherwise the lowest, preferring those without side reactions. Each saddle has a negative curvature in DFT, and was followed down on both sides. A lower path, or another reaction altogether, may exist. Any barrier between the gas and the path's start wasn't searched for in DFT. Beside those counts, a second search from 26 new starts, with another learned potential, offered DFT two further paths. The lowest product was also sought by a second search, from new starts.", "clusters": "A value “on a cluster” is the slab's in HSE06-D3(BJ), plus the named method's less HSE06-D3(BJ)'s on H13Cl2FGeOSi4, which is cut from each structure around the reacting atoms, with H on its 9 cut bonds. A gas is its own cluster. Those runs are PySCF's, all-electron and scalar-relativistic (X2C), with density fitting and no counterpoise correction. The functionals are in x2c-TZVPPall with added diffuse functions, and the VV10 and rVV10 terms are evaluated on densities that were converged without them. CCSD(T) is on restricted Hartree–Fock orbitals in x2c-TZVPPall, with a frozen core, and without the empty natural orbitals that MP2 and HSE06 hardly fill. MP2 adds those orbitals and the step to x2c-QZVPPall with diffuse functions, without extrapolating. Whatever the cluster leaves out, such as most of a molecule's binding by dispersion, stays the hybrid's. As a test of the cut, the change from r²SCAN+rVV10 to HSE06-D3(BJ) in the barrier differs by 0.03 eV between cluster and slab, or 1% of that value. In six steps of deposition, ωB97M-V's values on a cluster lay a mean 0.07 eV (6%) from its values on the whole slab in our DFT code, mostly binding more, and 0.19 eV (25%) for one adsorption.", "zero_point_terms": "They are harmonic, from the vibrations of 13 atoms at and around the reacting bonds, with all the others held. DFT's are from central differences of 0.03 Å, which soften the turning of an X–H, so that a free H₂'s or HF's reads up to about 200i cm⁻¹. "}, "known_errors": ["Where 17 saddles from the same search were set against experiments, mostly for small molecules on silicon and metals, r²SCAN+rVV10's energy from the gas was off by 0.38 eV on average (70% of their mean size), and too low in 16. Against seven measured activation energies of eliminations from silanes, halodisilanes and germanes in the gas, r²SCAN+rVV10 with zero-point terms was off by 0.18 eV on average (8%), and missed our mark on the changes between like reactions (0.28 eV off, or about 100% of their mean size). On those molecules ωB97M-V (7%) and CCSD(T) (5%) met our marks. The highest step of one atom's removal didn't predict the measured activation energies of eight whole etches of Si and SiO₂, and missed our mark. Three of those, all by halogens or their atoms, had a stage for which no path to a stable product was found, and the other five were off by 0.8 eV on average (about 80%). These checks, and any counts of repeated searches, are from calculations in our DFT code, another code. The quickest 26 of 28 steps that were searched afresh in both codes had the same sort of outcome, though in one a search found only a part of the path. Their r²SCAN+rVV10 barriers and other energies differed by a mean 0.018 eV (under 2%), and by at most 0.05 eV but for two reaction energies (0.13 and 0.28 eV), whose searches probably found different products. The other 2 weren't compared.", "In a random 44 steps with a whole barrier, a harder search from another seed moved that by a mean 0.04 eV (3%), and lowered no highest saddle by over 0.05 eV, but in two it found only a barrier 0.3 or 0.5 eV (5 or 48%) higher. Of eight with a partial or stray path, it lowered one by 1.05 eV (75% of those barriers' mean). Of 11 with no barrier, it gave a saddle in one. ", "Energies are electronic ones, extrapolated to no smearing, with no zero-point, thermal or entropy terms and no spin–orbit coupling. They hold for this slab and coverage, and the slab's size wasn't varied for this case."], "reacting_bonds": {"mechanism_searched": "The reacting Ge atom gains F, and the Si atom from which it parts gains H. The proton goes by way of H₂O, which takes it and gives up one of its own.", "site_and_mechanism": "by a relay", "bonds_to_form": ["Ge72–F76", "O78–H77", "Si46–H79"], "bonds_to_break": ["F76–H77", "O78–H79", "Ge72–Si46"]}, "outcome": "One saddle was found on the path.", "values": [{"quantity": "barrier", "definition": "The energy of the saddle less that of the adsorbed complex. The path itself starts 0.17 eV above the latter, and no barrier between those two was calculated.", "eV": {"r²SCAN+rVV10": 2.04, "CCSD(T) on a cluster": 2.49, "HSE06-D3(BJ)": 2.25, "rev-vdW-DF2": 2.05, "RPBE": 2.26, "ωB97M-V on a cluster": 2.34}, "agreement": "The slab's 3 methods with dispersion span 0.21 eV, or 10% of r²SCAN+rVV10's value.", "zero_point_term_to_add_eV": {"r²SCAN+rVV10": -0.07}}, {"quantity": "saddle's energy from the gas", "definition": "The energy of the saddle less that of the reactants apart. It's negative where the saddle lies below the gas's level.", "eV": {"r²SCAN+rVV10": 1.16, "CCSD(T) on a cluster": 1.79, "HSE06-D3(BJ)": 1.45, "rev-vdW-DF2": 1.23, "RPBE": 1.92, "ωB97M-V on a cluster": 1.58}, "agreement": "The slab's 3 methods with dispersion agree on the sign, and span 0.29 eV, or 25% of r²SCAN+rVV10's value. RPBE, without dispersion, has the same sign as r²SCAN+rVV10.", "zero_point_term_to_add_eV": {"r²SCAN+rVV10": 0.09}}, {"quantity": "reverse barrier", "definition": "The energy of the saddle less that of the path's end.", "eV": {"r²SCAN+rVV10": 1.62, "CCSD(T) on a cluster": 2.11, "HSE06-D3(BJ)": 1.67, "rev-vdW-DF2": 1.56, "RPBE": 2.12, "ωB97M-V on a cluster": 1.99}, "agreement": "The slab's 3 methods with dispersion span 0.11 eV, or 7% of r²SCAN+rVV10's value.", "zero_point_term_to_add_eV": {"r²SCAN+rVV10": 0.03}}, {"quantity": "adsorption energy", "definition": "The energy of the adsorbed complex less that of the reactants apart. It's negative where the gas binds, before it reacts. Only places near the reacting sites were searched.", "eV": {"r²SCAN+rVV10": -0.88, "CCSD(T) on a cluster": -0.7, "HSE06-D3(BJ)": -0.79, "rev-vdW-DF2": -0.82, "RPBE": -0.34, "ωB97M-V on a cluster": -0.76}, "agreement": "The slab's 3 methods with dispersion agree on the sign, and span 0.09 eV, or 10% of r²SCAN+rVV10's value. RPBE, without dispersion, has the same sign as r²SCAN+rVV10.", "zero_point_term_to_add_eV": {"r²SCAN+rVV10": 0.16}}, {"quantity": "reaction energy", "definition": "The energy of the products apart less that of the reactants apart. It's negative where the step releases energy. The surface after was relaxed from this path's end, and may not be in its lowest form.", "eV": {"r²SCAN+rVV10": 0.04, "CCSD(T) on a cluster": 0.18, "HSE06-D3(BJ)": 0.36, "rev-vdW-DF2": 0.15, "RPBE": -0.37, "ωB97M-V on a cluster": 0.15}, "agreement": "The slab's 3 methods with dispersion agree on the sign, and span 0.32 eV. RPBE, without dispersion, has the opposite sign to r²SCAN+rVV10.", "zero_point_term_to_add_eV": {"r²SCAN+rVV10": 0.01}}, {"quantity": "reaction energy before anything leaves", "definition": "The energy of the path's end less that of the reactants apart.", "eV": {"r²SCAN+rVV10": -0.46, "CCSD(T) on a cluster": -0.33, "HSE06-D3(BJ)": -0.22, "rev-vdW-DF2": -0.33, "RPBE": -0.2, "ωB97M-V on a cluster": -0.4}, "agreement": "The slab's 3 methods with dispersion agree on the sign, and span 0.24 eV, or 52% of r²SCAN+rVV10's value. RPBE, without dispersion, has the same sign as r²SCAN+rVV10.", "zero_point_term_to_add_eV": {"r²SCAN+rVV10": 0.06}}, {"quantity": "desorption energy of what leaves", "definition": "The energy of the products apart less that of the path's end. It includes the surface's relaxation afterwards, and no barrier to it was searched for.", "eV": {"r²SCAN+rVV10": 0.5, "CCSD(T) on a cluster": 0.51, "HSE06-D3(BJ)": 0.57, "rev-vdW-DF2": 0.47, "RPBE": -0.17, "ωB97M-V on a cluster": 0.55}, "agreement": "The slab's 3 methods with dispersion agree on the sign, and span 0.10 eV, or 20% of r²SCAN+rVV10's value. RPBE, without dispersion, has the opposite sign to r²SCAN+rVV10.", "zero_point_term_to_add_eV": {"r²SCAN+rVV10": -0.05}}], "rate_constants": {"about": "log₁₀ of rates in s⁻¹ over one saddle at one site, by harmonic transition-state theory. Each takes its method's energies, and r²SCAN+rVV10's quantum vibrations of the atoms that the zero-point terms cover, with those under 50 cm⁻¹ raised to that. The spread is that of the methods with dispersion. It isn't the whole error, since tunnelling, other paths, anharmonic motion and the other atoms' entropy are left out. None is given where a barrier is too low for the theory, or from a molecule that the method binds by under 3kT. They haven't been checked against measurements, and aren't rates of growth or etching.", "tables": [{"of": "From the adsorbed complex over the saddle. The molecule can desorb instead, so this doesn't rank gases by how readily they react.", "rates": [{"celsius": 25, "log10_per_second": {"r²SCAN+rVV10": -22.1, "CCSD(T) on a cluster": -29.7, "HSE06-D3(BJ)": -25.6, "rev-vdW-DF2": -22.2, "RPBE": -25.8, "ωB97M-V on a cluster": -27.1}, "spread_in_decades": 7.6}, {"celsius": 250, "log10_per_second": {"r²SCAN+rVV10": -8.0, "CCSD(T) on a cluster": -12.3, "HSE06-D3(BJ)": -10.0, "rev-vdW-DF2": -8.0, "RPBE": -10.1, "ωB97M-V on a cluster": -10.9}, "spread_in_decades": 4.3}, {"celsius": 600, "log10_per_second": {"r²SCAN+rVV10": -0.5, "CCSD(T) on a cluster": -3.1, "HSE06-D3(BJ)": -1.7, "rev-vdW-DF2": -0.5, "RPBE": null, "ωB97M-V on a cluster": -2.2}, "spread_in_decades": 2.6}]}, {"of": "Backwards from the path's end over the saddle. The molecule can desorb instead, so this doesn't rank gases by how readily they react.", "rates": [{"celsius": 25, "log10_per_second": {"r²SCAN+rVV10": -17.3, "CCSD(T) on a cluster": -25.6, "HSE06-D3(BJ)": -18.0, "rev-vdW-DF2": -16.1, "RPBE": null, "ωB97M-V on a cluster": -23.4}, "spread_in_decades": 9.5}, {"celsius": 250, "log10_per_second": {"r²SCAN+rVV10": -5.7, "CCSD(T) on a cluster": -10.4, "HSE06-D3(BJ)": -6.1, "rev-vdW-DF2": -5.0, "RPBE": null, "ωB97M-V on a cluster": -9.2}, "spread_in_decades": 5.4}, {"celsius": 600, "log10_per_second": {"r²SCAN+rVV10": 0.4, "CCSD(T) on a cluster": -2.4, "HSE06-D3(BJ)": 0.2, "rev-vdW-DF2": 0.8, "RPBE": null, "ωB97M-V on a cluster": -1.7}, "spread_in_decades": 3.2}]}]}, "notes": ["A separate search over sites and conformers found no product of this equation alone that lies more than 0.05 eV below this path's."], "states": {"about": "All of these are r²SCAN+rVV10's, unless a key names another method. An atom's number is its place in the cell, and a bonded neighbour is any atom within about 1.3 times the sum of the covalent radii, which at a saddle can be a mere contact. Energies count from the surface before the step, with any arriving gas far away. An imaginary wavenumber is from DFT's curvature along a direction that the optimiser's model gave, so its size is roughly a lower limit. Stiff vibrations are the harmonic ones above 1300 cm⁻¹, of the atoms around the reacting bonds alone. A slab's gap and edges are those of the whole thin slab at its k-points, surface states and underside included, so they aren't the material's own. Those points omit Γ, so they can overstate even the slab's gap, and serve only to compare states. Where a molecule has no bound empty level, its LUMO is a state of its box. The dipole is the whole cell's, and is positive where its positive end is on top. Bader's charges are left out where their basins were doubtful, and on a slab with covalent bonds between like atoms, where their signs can mislead. Hirshfeld's are on another scale, and are usually several times smaller. ", "in_order": [{"state": "the surface before the step", "is": "a minimum", "lengths_Å": {"Ge72–Si46": 2.39}, "stiff_vibrations_per_cm": [2112], "bonded_neighbours_Å": {"Si46": "Si37 2.35, Si45 2.35, Si43 2.35, Ge72 2.39", "Ge72": "H73 1.53, Cl75 2.16, Cl74 2.16, Si46 2.39"}, "hirshfeld_charges_e": {"Si46": 0.01, "Ge72": 0.28}, "gap_eV": {"r²SCAN+rVV10": 1.43, "HSE06-D3(BJ)": 1.85}, "band_edges_from_the_vacuum_eV": {"r²SCAN+rVV10": {"highest_filled": -5.54, "lowest_empty": -4.11}, "HSE06-D3(BJ)": {"highest_filled": -5.78, "lowest_empty": -3.93}}, "dipole_e_Å": -0.31}, {"state": "the first arriving gas", "is": "a molecule of HF", "lengths_Å": {"F76–H77": 0.92}, "stiff_vibrations_per_cm": [4055], "bonded_neighbours_Å": {"F76": "H77 0.92", "H77": "F76 0.92"}, "hirshfeld_charges_e": {"F76": -0.22, "H77": 0.22}, "homo_lumo_gap_eV": {"r²SCAN+rVV10": 9.72, "HSE06-D3(BJ)": 10.73}}, {"state": "the second arriving gas", "is": "a molecule of H₂O", "lengths_Å": {"O78–H79": 0.96}, "stiff_vibrations_per_cm": [1629, 3778, 3882], "bonded_neighbours_Å": {"O78": "H79 0.96, H80 0.96", "H79": "O78 0.96"}, "hirshfeld_charges_e": {"O78": -0.31, "H79": 0.15}, "homo_lumo_gap_eV": {"r²SCAN+rVV10": 7.19, "HSE06-D3(BJ)": 7.95}}, {"state": "the adsorbed complex", "is": "a minimum off the path, the lowest that was found with the gas whole, which may lie at another site", "energy_eV": -0.88, "lengths_Å": {"O78–H77": 1.58, "F76–H77": 0.96, "O78–H79": 0.96, "H80–Cl74": 2.4, "F76–H71": 2.54}, "stiff_vibrations_per_cm": [1638, 2118, 3205, 3676, 3797], "bonded_neighbours_Å": {"H71": "Si54 1.48", "Cl74": "Ge72 2.19", "F76": "H77 0.96", "H77": "F76 0.96", "O78": "H79 0.96, H80 0.97", "H79": "O78 0.96", "H80": "O78 0.97"}, "hirshfeld_charges_e": {"H71": -0.07, "Cl74": -0.1, "F76": -0.23, "H77": 0.12, "O78": -0.22, "H79": 0.15, "H80": 0.12}, "gap_eV": {"r²SCAN+rVV10": 1.43, "HSE06-D3(BJ)": 1.85}, "dipole_e_Å": -0.29}, {"state": "the path's start", "is": "a minimum", "energy_eV": -0.71, "lengths_Å": {"Ge72–F76": 2.91, "O78–H77": 1.5, "Si46–H79": 5.75, "F76–H77": 0.98, "O78–H79": 0.96, "Ge72–Si46": 2.41}}, {"state": "the saddle", "is": "a saddle", "energy_eV": 1.16, "lengths_Å": {"Ge72–F76": 1.82, "O78–H77": 1.01, "Si46–H79": 2.04, "F76–H77": 1.59, "O78–H79": 1.11, "Ge72–Si46": 2.83}, "angles_deg": {"H77–F76–Ge72": 107, "Si46–Ge72–F76": 88, "F76–H77–O78": 145, "H79–O78–H77": 95, "O78–H79–Si46": 172, "Ge72–Si46–H79": 65}, "imaginary_wavenumber_per_cm": 280, "stiff_vibrations_per_cm": [1483, 1606, 1664, 1979, 3113, 3522], "bonded_neighbours_Å": {"Si46": "Si37 2.36, Si43 2.36, Si45 2.36, Ge72 2.83", "Ge72": "H73 1.54, F76 1.82, Cl74 2.18, Cl75 2.19, Si46 2.83", "F76": "Ge72 1.82", "H77": "O78 1.01", "O78": "H80 0.98, H77 1.01, H79 1.11", "H79": "O78 1.11"}, "hirshfeld_charges_e": {"Si46": -0.06, "Ge72": 0.38, "F76": -0.2, "H77": 0.16, "O78": -0.09, "H79": 0.08}, "gap_eV": {"r²SCAN+rVV10": 1.44, "HSE06-D3(BJ)": 1.86}, "dipole_e_Å": -0.04}, {"state": "the path's end", "is": "a minimum", "energy_eV": -0.46, "lengths_Å": {"Ge72–F76": 1.74, "O78–H77": 0.97, "Si46–H79": 1.49, "F76–H77": 2.03, "O78–H79": 2.85, "Ge72–Si46": 4.23}, "stiff_vibrations_per_cm": [1639, 2170, 2209, 3733, 3836], "bonded_neighbours_Å": {"Si46": "H79 1.49, Si43 2.34, Si37 2.34, Si45 2.34", "Ge72": "H73 1.51, F76 1.74, Cl74 2.11, Cl75 2.12", "F76": "Ge72 1.74", "H77": "O78 0.97", "O78": "H80 0.96, H77 0.97", "H79": "Si46 1.49"}, "hirshfeld_charges_e": {"Si46": 0.06, "Ge72": 0.48, "F76": -0.2, "H77": 0.12, "O78": -0.29, "H79": -0.08}, "gap_eV": {"r²SCAN+rVV10": 1.43, "HSE06-D3(BJ)": 1.85}, "dipole_e_Å": -0.05}, {"state": "the surface after the step", "is": "a minimum", "lengths_Å": {"Si46–H79": 1.5}, "stiff_vibrations_per_cm": [2145], "bonded_neighbours_Å": {"Si46": "H79 1.50, Si37 2.35, Si45 2.35, Si43 2.35", "H79": "Si46 1.50"}, "hirshfeld_charges_e": {"Si46": 0.06, "H79": -0.07}, "gap_eV": {"r²SCAN+rVV10": 1.43, "HSE06-D3(BJ)": 1.85}, "band_edges_from_the_vacuum_eV": {"r²SCAN+rVV10": {"highest_filled": -5.05, "lowest_empty": -3.62}, "HSE06-D3(BJ)": {"highest_filled": -5.27, "lowest_empty": -3.42}}, "dipole_e_Å": 0.0}, {"state": "the first leaving gas", "is": "a molecule of GeHCl₂F", "lengths_Å": {"Ge72–F76": 1.72}, "stiff_vibrations_per_cm": [2206], "bonded_neighbours_Å": {"Ge72": "H73 1.51, F76 1.72, Cl75 2.12, Cl74 2.12", "F76": "Ge72 1.72"}, "hirshfeld_charges_e": {"Ge72": 0.48, "F76": -0.23}, "homo_lumo_gap_eV": {"r²SCAN+rVV10": 6.43, "HSE06-D3(BJ)": 7.43}}, {"state": "the second leaving gas", "is": "a molecule of H₂O", "lengths_Å": {"O78–H77": 0.96}, "stiff_vibrations_per_cm": [1637, 3782, 3885], "bonded_neighbours_Å": {"H77": "O78 0.96", "O78": "H77 0.96, H80 0.96"}, "hirshfeld_charges_e": {"H77": 0.15, "O78": -0.31}, "homo_lumo_gap_eV": {"r²SCAN+rVV10": 7.19, "HSE06-D3(BJ)": 7.96}}]}, "structures": {"about": "Positions in Å of the reacting groups and the atoms that hold them, with the vacuum along +z. The minima and saddles are r²SCAN+rVV10's. The slab is periodic in its plane, so two bonded atoms may be printed a cell apart.", "the path's start": "Si37 5.77 5.55 13.73; Si43 1.91 5.55 13.83; Si45 3.84 2.20 13.83; Si46 3.86 4.44 14.54; Ge72 4.36 4.70 16.88; H73 5.67 5.45 17.17; Cl74 4.57 2.88 18.03; Cl75 2.93 5.94 18.01; F76 1.86 3.27 16.52; H77 1.47 3.31 17.42; O78 0.99 3.54 18.82; H79 0.08 3.87 18.83; H80 1.54 4.32 19.03", "the saddle": "Si37 5.74 5.55 13.82; Si43 1.94 5.53 13.76; Si45 3.84 2.25 13.80; Si46 3.83 4.45 14.67; Ge72 5.02 3.65 17.11; H73 5.97 3.25 15.97; Cl74 6.01 2.49 18.67; Cl75 5.21 5.65 17.98; F76 3.39 3.05 17.64; H77 2.43 4.32 17.67; O78 2.26 5.23 17.28; H79 2.84 5.05 16.34; H80 2.86 5.83 17.77", "the path's end": "Si37 5.77 5.55 13.77; Si43 1.91 5.55 13.80; Si45 3.84 2.22 13.76; Si46 3.84 4.44 14.51; Ge72 5.13 3.65 18.46; H73 5.64 2.94 17.23; Cl74 5.96 2.90 20.25; Cl75 5.36 5.76 18.40; F76 3.41 3.39 18.61; H77 2.12 4.81 17.96; O78 1.78 5.62 17.56; H79 3.85 4.42 16.01; H80 2.39 6.30 17.88"}, "run_times": ["relaxations with the learned potential PET-MAD and D3(BJ) (75 atoms): 39 s on 8 vCPUs (AMD EPYC).", "search for the step's paths with the learned potential PET-MAD and D3(BJ) (80 atoms): 2,444 s on 16 vCPUs (AMD EPYC).", "starts for a second search with the learned potential PET-MAD and D3(BJ) (80 atoms): 143 s on 8 vCPUs (Intel Xeon).", "searches for saddles and their ends with a learned potential, and not DFT (80 atoms): 515 s on one shared H100.", "single points on a second search's paths with the learned potential PET-MAD and D3(BJ) (80 atoms): 52 s on 4 vCPUs (AMD EPYC).", "search for the lowest product with the learned potential PET-MAD and D3(BJ), 2 runs (77 to 80 atoms): 79 to 84 s each on 16 vCPUs (AMD EPYC).", "first guesses at the step's saddles with the learned potential PET-MAD and D3(BJ) (77 atoms): 327 s on 16 vCPUs (AMD EPYC).", "relaxations with a learned potential, and not DFT (72 atoms): 17 s on one shared H100.", "checks of the proposed structures with the learned potential PET-MAD and D3(BJ) (77 atoms): 33 s on 8 vCPUs (AMD EPYC).", "single points of a molecule or a capped cluster in HSE06-D3(BJ), ωB97M-V, r²SCAN+rVV10, in a triple-zeta basis, in PySCF, 9 runs (2 to 22 atoms): 10 to 246 s each on 8 vCPUs (AMD EPYC).", "CCSD(T) of a molecule or a capped cluster in a triple-zeta basis, with MP2 in a quadruple-zeta one, in PySCF, 4 runs (17 to 22 atoms): 475 to 2,851 s each on 16 vCPUs (AMD EPYC, Intel Xeon).", "CCSD(T) of a molecule or a capped cluster in a triple-zeta basis, with MP2 in a quadruple-zeta one, in PySCF, 5 runs (2 to 14 atoms): 6 to 50 s each on 8 vCPUs (AMD EPYC)."]}